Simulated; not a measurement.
{"formula": "FeNiPt2", "space_group": "P4/mmm", "property": "vacancy", "of": {"defect": "Fe vacancy", "charge": 0}, "method": {"name": "r²SCAN supercell, relaxed in a fixed cell", "program": "dft", "known_error": "In 25 pure metals the vacancy's energy was 0.3 eV from the measured one on average and up to 1.1 eV off; no alloy or metallic compound was checked, and of magnetic compounds only two oxides, whose O vacancies were 0.3 and 0.9 eV too high."}, "notes": ["It is in a ferromagnetic supercell of 64 atoms that repeats every 10.6 Å.", "In the compound the chemical potential of Fe is at most its element's, and wherever it is lower, the vacancy costs less by as much.", "The values leave out spin–orbit coupling.", "The remaining notes are on the crystal's structure and ground state.", "r²SCAN can give a metal moments that are too large, or that the real one lacks, and can choose the wrong order."], "values": {"formation_energy_with_its_atom_put_in_its_element_eV": 1.42, "the_same_with_no_atom_moved_eV": 1.45, "element_as": "ferromagnetic bcc Fe (space group Im-3m)", "change_of_net_moment_muB": -3.8}, "structure": {"cell": {"a": 3.855, "c": 3.641}, "sites": [["Fe", "1a", 0, 0, 0], ["Ni", "1c", 0.5, 0.5, 0], ["Pt", "2e", 0, 0.5, 0.5]], "relaxed_in": "r²SCAN", "starting_structure": "a calculated one from the Materials Project"}, "ground_state": {"method": "r²SCAN", "program": "dft", "energy_above_hull_meV_per_atom": 0, "magnetic_order": "ferromagnetic"}, "notes_on_the_results": {"notes": ["Relaxing moves the nearest atoms: 8 Pt by 0.03 Å inwards; 4 Ni by 0.01 Å outwards.", "A learned potential (PET-OMat) gave DFT its first guess, and found no other low minimum by pushing the atoms around this vacancy."]}, "run_times": {"this_property": ["The learned potential PET-OMat, relaxations of a supercell with a vacancy (63 atoms, 1 defect position): 23 s on 16 vCPUs (AMD EPYC).", "r²SCAN relaxation in a fixed cell, 2 runs (16 k-points, spin-polarised): 53 s (64 atoms, 4 steps) and 67 s (63 atoms, 3 steps) on 16 vCPUs (Intel Xeon).", "r²SCAN single point, 2 runs (4 atoms, spin-polarised): 6 s (256 k-points) and 23 s (3,072 k-points) on 4 vCPUs (AMD EPYC).", "r²SCAN single point, 2 runs (63 atoms, spin-polarised): 42 s (16 k-points) and 3.6 min (192 k-points) on 16 vCPUs (Intel Xeon).", "Together these used 1.8 vCPU-hours.", "Its runs, timed or not, include those on the perfect crystal, but not any shared ones behind its element's energy."]}}